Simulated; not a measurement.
{"formula": "AgZn2InTe4", "space_group": "I-42m", "property": "point defect", "of": {"defect": "Li on Zn's site"}, "method": {"name": "r²SCAN+rVV10 supercell at one k-point, searched from several starting structures in PBEsol, corrected for its size, and set against HSE06's band edges", "program": "VASP 6.6.1, with our DFT code for the band edges and the permittivity, and pydefect 0.10.1 for the correction", "known_error": "Twenty-four acceptors' levels were 0.26 eV from measured ones on average, and mostly too deep; formation energies were 0.5 eV off for Schottky and Frenkel pairs, nearly all in halides, and a like calculation of neutral oxygen vacancies was 0.8 eV off."}, "notes": ["Charges from +1 to −1 were calculated, in a supercell of 48 atoms whose images lie 11.7 Å apart. There, at one mean-value k-point, away from Γ, VASP relaxed eight defect structures with PBEsol, and then, with r²SCAN+rVV10, the best at each charge that the defect held. A relaxation stops, often at its first step in the second functional, once it is predicted to gain under 4 meV more in the first or 8 meV in the second, and that gain is counted. One that runs out of steps may have up to 50 meV left. The size correction (after Kumagai and Oba) uses a static permittivity of 11.1 to 11.4 by axis.", "Only the nearest neighbours are listed, so longer bonds may be left out.", "The remaining notes are on the crystal's structure and ground state.", "r²SCAN+rVV10 puts Cu's and Ag's filled d levels too high, so such a compound's gap is typically 0.6 to 1.1 eV too narrow, and can close.", "With spin–orbit coupling a gap in r²SCAN+rVV10 is usually too narrow, so it needn't be nearer the real one than the gap without."], "values": {"host_band_gap_eV": 1.53, "stable_charges": [0, -1], "transition_levels": [{"charges": "0/-1", "above_valence_band_eV": 0.05, "below_conduction_band_eV": 1.48, "kind": "shallow acceptor"}], "formation_energy_with_fermi_level_at_valence_band_top_eV": {"0": 0.66, "-1": 0.71}, "formation_energy_with_fermi_level_in_mid_gap_eV": -0.05, "growth_for_these_energies": {"favours_the_defect": "most", "chemical_potentials_from_elements_at_0_K_eV": {"Li": -1.8, "Zn": -1.07}, "in_equilibrium_with": ["the phases into which the crystal would decompose, in its place", "elemental Te", "solid ZnTe from the Materials Project", "solid AgInTe₂ from the Materials Project", "solid Ag₂Te from the Materials Project", "solid LiAgIn₂Te₄ from OQMD"]}}, "structure": {"cell": {"a": 6.259, "c": 12.526}, "sites": [["Ag", "2a", 0, 0, 0], ["Zn", "4d", 0, 0.5, 0.25], ["In", "2b", 0, 0, 0.5], ["Te", "8i", 0.2472, 0.2472, 0.1335]], "relaxed_in": "r²SCAN+rVV10", "starting_structure": "a calculated one from the Materials Project"}, "ground_state": {"method": "r²SCAN+rVV10", "program": "our DFT code", "energy_above_hull_meV_per_atom": 10, "magnetic_order": "none"}, "notes_on_the_results": {"notes": ["Aligned by the mean electrostatic potential, HSE06's valence-band top lies 0.26 eV below r²SCAN+rVV10's, and its conduction-band bottom 0.20 eV above r²SCAN+rVV10's, whose gap is 1.07 eV with the supercell's settings. These values leave out spin–orbit coupling, which narrows the ground state's gap by 0.24 eV. Unless it is said below, a deep level stays put while those edges move, so its depth changes by that edge's shift.", "The level (0/−1) is shallow: no deeper state of its hole was found by a search that began in PBEsol, and a hydrogen-like model with a calculated band mass of 0.5 free-electron masses binds it by roughly 0.054 eV.", "At a charge of −1, it has 4 Te at 2.70 Å, where Zn had 4 Te at 2.65 Å.", "These energies put the crystal 10 meV per atom above its competing phases of other formulas, which is within the functional's error, so it is taken as level with them, which narrows the chemical potentials' range or fixes them.", "With the Fermi level less than 0.82 eV below the conduction-band bottom its energy is below zero, so it would form until it had pushed the Fermi level back."]}, "run_times": {"this_property": ["Our DFT code, r²SCAN single point, 2 runs (8 atoms): 7 s (36 k-points) and 28 s (147 k-points) on 4 vCPUs.", "Our DFT code, r²SCAN single point with band energies, 2 runs (8 atoms, 36 k-points): 11 s (bands at 10 k-points) and 14 s (bands at 39 k-points) on 4 vCPUs (Intel Xeon 6975P-C).", "Our DFT code, HSE06 single point with band energies (8 atoms, 75 k-points, bands at 3 k-points): 88 s on 16 vCPUs (AMD EPYC).", "Our DFT code, r²SCAN single point with band energies (8 atoms, 75 k-points, bands at 4 k-points): 11 s on 4 vCPUs (AMD EPYC).", "Our DFT code, r²SCAN DFPT Γ-point phonons, permittivity and Born charges with their ground state (8 atoms, 5×5×5 k-mesh, 7×7×7 k-mesh for the density and further k-points of its own for the field's response): 1.7 min on 16 vCPUs (AMD EPYC).", "pydefect, finite-size charge corrections, 7 runs: 2 s each on 4 vCPUs (AMD EPYC), summing to 14 s.", "Its runs, timed or not, include those on the perfect crystal, and any on an element, but not those behind its hull of competing phases."]}}